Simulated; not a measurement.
{"formula": "Mn3Co", "space_group": "Immm", "property": "electric field gradients and quadrupole couplings", "method": {"name": "r²SCAN", "program": "dft", "known_error": "In our tests on 74 crystals, none a known magnet or with a U, 83 quadrupole couplings lay typically 10% from the measured ones, but small ones can be far off, and in four salts with nearly degenerate d orbitals Fe's Mössbauer splittings were mostly 1.6 to 3 times too large."}, "notes": ["The gradients are for atoms at rest. Vzz is the tensor's principal value of largest size. A coupling is the size of eQVzz/h, for the isotope's tabulated quadrupole moment Q (Stone, IAEA, INDC(NDS)-0833, 2021). A site's number counts its element's sites in the structure's order.", "The gradients are those of the magnetic state, whose order, uneven filling of the orbitals or slight distortion can give a site a gradient or an asymmetry that the structure's symmetry forbids. Where it makes a site's atoms differ, the largest is given. An NQR line leaves out the hyperfine field of that order, which would split it.", "The remaining notes are on the crystal's structure and ground state.", "r²SCAN puts the magnetic metals Cr, Fe and Co too low in energy beside many of their compounds, so one that has been made can seem unstable, most of all where that element is among its competing phases.", "r²SCAN can give a metal moments that are too large, or that the real one lacks, and can choose the wrong order.", "r²SCAN's large moments on Mn made several metals' volumes over 5% too large in our tests."], "caution": "Some of these results are doubtful; see the notes after them.", "structure": {"cell": {"a": 3.097, "b": 4.117, "c": 8.113}, "sites": [["Mn", "2a", 0, 0, 0], ["Mn", "4j", 0.5, 0, 0.2535], ["Co", "2c", 0.5, 0.5, 0]], "relaxed_in": "r²SCAN", "starting_structure": "a calculated one from the Open Quantum Materials Database"}, "values": {"sites": {"Mn1": {"Vzz_1e21_V_per_m2": -3.22, "asymmetry": 0.82, "isotope": "55Mn", "quadrupole_coupling_size_MHz": 25.7, "highest_NQR_line_MHz": 7.0}, "Mn2": {"Vzz_1e21_V_per_m2": 0.42, "asymmetry": 0.73, "isotope": "55Mn", "quadrupole_coupling_size_MHz": 3.31, "highest_NQR_line_MHz": 0.916}, "Co": {"Vzz_1e21_V_per_m2": 1.53, "asymmetry": 0.92, "Vzz_axis": "along c", "isotope": "59Co", "quadrupole_coupling_size_MHz": 15.5, "highest_NQR_line_MHz": 3.02}}}, "ground_state": {"method": "r²SCAN", "program": "dft", "energy_above_hull_meV_per_atom": 46, "magnetic_order": "antiferromagnetic", "kind_of_order_is_decided_in_this_method": false}, "notes_on_the_results": {"notes": ["By Löwdin's projections, Co's d orbitals hold 7.85 electrons, and dxy + dx²−y² − (dxz + dyz)/2 − dz² is +0.02, with z along the axis of Vzz. These counts move charge from anions to cations, so they compare only between sites with like neighbours, and to about 0.03 electron. A positive imbalance makes Vzz more positive, but uneven p orbitals, which aren't counted, often outweigh it.", "At Mn1 and Mn2, a coarser mesh of k-points may change the gradient by up to a quarter, or by 0.04 × 10²¹ V/m² where it is small.", "Where the asymmetry is near 1, Vzz's sign and axis say little.", "The remaining notes are on the crystal's structure and ground state.", "The crystal's relaxation began in space group Fm-3m with 4 atoms in the primitive cell, and didn't keep that symmetry.", "The magnetic order is undecided, since the runs disagree on how the lowest states rank.", "Against the structure on which the magnetic orders were first compared, the lowest one's relaxation strains the crystal by up to 36.3%."]}, "run_times": {"this_property": ["r²SCAN single point with electric field gradients, 2 runs (8 atoms, spin-polarised): 43 s (1,800 k-points) and 65 s (3,724 k-points) on 16 vCPUs (Intel Xeon).", "r²SCAN single point (8 atoms, 864 k-points, spin-polarised): 21 s on 16 vCPUs (Intel Xeon).", "Together these used 34 vCPU-minutes."]}}